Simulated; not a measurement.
{"formula": "MgNb2O6", "space_group": "Pbcn", "property": "the electronic and static permittivities, Born charges and optical vibrations at Γ", "method": {"name": "the dielectric response, starting from the crystal as relaxed in r²SCAN+D4", "program": "our DFT code", "run_in": "r²SCAN+D4", "as_run": ["Our DFT code calculated the response to a field by perturbation theory in r²SCAN, and the vibrations at Γ from displacements in r²SCAN+D4, for the relaxed crystal."], "by_quantity": ["birefringence: r²SCAN, of the electrons alone, at long wavelengths; in size", "electronic permittivity: r²SCAN", "refractive index: r²SCAN, of the electrons alone, at long wavelengths"], "in_general": "Perturbation theory gives the electronic permittivity and, except in most magnets, the Born charges. Where it can't take the ground state's functional, another stands in. Harmonic vibrations give the ions' part. Against measurements, r²SCAN's electronic permittivity was typically 5% off (HSE06's 2%), at worst 31% high or 66% low, and the top frequency 3%. Across 120 crystals, r²SCAN's static permittivity was typically 4% off below 20, and 21% above. Our DFT code gives the electrons' response and force constants. A repeat uses VASP. Our own scripts take slopes where runs give only forces or Berry phases, impose symmetry and sum rules, find the modes, and apply Gonze and Lee's formulas."}, "notes": ["Our DFT code calculated the response to a field by perturbation theory in r²SCAN, and the vibrations at Γ from displacements in r²SCAN+D4, for the relaxed crystal."], "structure": {"cell": {"a": 14.188, "b": 5.698, "c": 5.017}, "sites": [["Mg", "4c", 0, 0.1655, 0.25], ["Nb", "8d", 0.1596, 0.3155, 0.7488], ["O", "8d", 0.0793, 0.1145, 0.5898], ["O", "8d", 0.0955, 0.3949, 0.0723], ["O", "8d", 0.2443, 0.3758, 0.4212]], "relaxed_in": "r²SCAN+D4", "starting_structure": "a measured one from the Crystallography Open Database"}, "values": {"electronic_permittivity": "4.57 (in r²SCAN)", "static_permittivity": 21.4, "refractive_index": "2.137 (in r²SCAN)", "birefringence": "0.201 (in r²SCAN)", "lowest_optical_vibration_at_Γ_in_cm⁻¹": 76, "highest_vibration_at_Γ_without_the_longitudinal_shift_in_cm⁻¹": 912, "highest_vibration_at_Γ_with_the_longitudinal_shift_in_cm⁻¹": 912}, "notes_on_the_results": {"notes": ["Electronic permittivity ε∞, with the ions held: 4.19 along a, 4.45 along b and 5.06 along c, with a mean of 4.57. Well below the gap and above the vibrations, the mean gives a refractive index of 2.137, and the birefringence is 0.201.", "Born charges in e, as means over directions: Mg +2.73 (principal values +2.29, +2.41 and +3.50), Nb +5.79 (principal values +4.54, +5.83 and +7.01), O1 −2.16 (principal values −3.82, −1.38 and −1.28), O2 −2.47 (principal values −4.10, −2.12 and −1.18), O3 −2.53 (principal values −4.31, −2.40 and −0.88).", "Static permittivity, with the ions free and the cell held: 13.7 along a, 19.2 along b and 31.1 along c, with a mean of 21.4. Of the 16.8 that the ions add to the mean, 2.50 comes from the vibration at 230 cm⁻¹ (kinetic energy 64% O, 21% Nb and 15% Mg), 1.65 from that at 166 cm⁻¹ (72% Nb and 23% O) and 1.48 from that at 304 cm⁻¹ (58% O and 39% Mg). The lowest vibration that adds 0.1 or more is at 138 cm⁻¹ (88% Nb), and adds 0.86. The polar vibrations' mean frequency, weighted by what each adds and taken over inverse squares, is 241 cm⁻¹.", "Optical vibrations at Γ, without the longitudinal shift, run from 76 to 912 cm⁻¹, and number 105. The lowest one's kinetic energy is 76% Nb and 24% O, and the highest one's 87% O and 13% Nb. With the field that a long polar wave brings, the polar vibrations reach 910 cm⁻¹ at most, so the highest frequency is still the 912 of one that isn't polar."]}, "run_times": {"this_calculation": ["Our DFT code, r²SCAN+D4 finite-difference Γ-point phonons with their ground state (36 atoms, 24 k-points): 11 min on 16 vCPUs (Intel Xeon).", "Our DFT code, r²SCAN DFPT permittivity and Born charges with their ground state (36 atoms, 24 k-points, further k-points of its own for the field's response): 22 s on 16 vCPUs (Intel Xeon).", "Together these used 3.1 vCPU-hours."]}}